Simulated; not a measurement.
{"formula": "Y2Ir3Si5", "space_group": "Ibam", "property": "surface energy and work function", "of": {"face": "(0 1 0)", "termination": "Si, with Ir at 1.53 Å beneath it as cut"}, "method": {"name": "r²SCAN on a slab", "program": "dft", "known_error": "In our r²SCAN tests, work functions were 0.2 eV too low on average and up to 0.7 (37 faces of 16 crystals), and five elements' mean surface energies within 21% of measurement; compounds' are untested."}, "notes": ["The surface stress is rough: in our test on one face of a metal, it went from 0.8 to 1.9 N/m with the mesh and the thickness.", "The cut isn't flat, but goes round some atoms.", "The cut breaks 20.7 Y–Si (3.10 to 3.25 Å), 13.8 Si–Si (2.53 Å), 6.9 Ir–Si (2.59 Å) and 6.9 Y–Ir (3.05 Å) bonds per nm², for the two new faces together.", "The slab is bare and stoichiometric. A learned potential (PET-OMat) chose its cut and starting positions, from which r²SCAN relaxed it. A reconstruction may have been missed, and no other thickness was tried.", "The values leave out spin–orbit coupling."], "structure": {"cell": {"a": 9.944, "b": 11.412, "c": 5.817}, "sites": [["Y", "8j", 0.2293, 0.3694, 0], ["Ir", "4a", 0, 0, 0.25], ["Ir", "8j", 0.1146, 0.6394, 0], ["Si", "4b", 0.5, 0, 0.25], ["Si", "8g", 0, 0.2268, 0.25], ["Si", "8j", 0.1547, 0.106, 0]], "relaxed_in": "r²SCAN", "starting_structure": "a calculated one from the Materials Project", "slab": {"atoms": 40, "thickness_A": 11.4, "surface_cell": {"a": 5.82, "b": 9.94, "gamma": 90.0}}}, "values": {"surface_energy_J_per_m2": 1.5, "work_function_eV": 4.0, "tensile_surface_stress_averaged_over_directions_N_per_m": 1.3, "outer_atoms_move_out_from_slab_middle_A": {"Si": -0.31}}, "ground_state": {"method": "r²SCAN", "program": "dft", "energy_above_hull_meV_per_atom": 0, "magnetic_order": "none"}, "run_times": {"this_property": ["The learned potential PET-OMat, first guess at the structure, which DFT may not use (20 atoms): 7 s on 4 vCPUs (AMD EPYC).", "The learned potential PET-OMat, screening and relaxations of candidate slabs, 4 runs: from 13 s (at most 112 atoms) to 4.4 min (at most 112 atoms, 12 faces) on 16 vCPUs (AMD EPYC), summing to 9.1 min.", "r²SCAN relaxation in a fixed cell, 4 runs (cell with vacuum): from 40 s (40 atoms, 28 k-points, 5 steps) to 4.6 min (120 atoms, 12 k-points, 8 steps) on 16 vCPUs (AMD EPYC), summing to 9.9 min.", "r²SCAN single point, 8 runs: from 31 s (20 atoms, 720 k-points) to 2.8 min (80 atoms, 40 k-points, cell with vacuum) on 16 vCPUs (AMD EPYC), summing to 13 min.", "Together these used 8.6 vCPU-hours.", "These runs were for 4 cuts of its faces together."]}}